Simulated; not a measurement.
{"formula": "TlMnBr4", "space_group": "P-1", "property": "band gap", "method": {"name": "HSE06, without phonons or spin–orbit coupling, but for the values that name the coupling", "program": "dft", "known_error": "In our tests on 44 magnetic insulators of 3d metals, HSE06 missed the measured gap, mostly an edge of absorption, by 0.7 eV on average, and was usually too wide."}, "notes": ["Whether the gap is direct is judged in the zone of the magnetic cell, which is twice as large as the crystal's primitive cell and folds its bands.", "HSE06 can hold up moments and open a false gap in a compound that is really a metal, as many with one d electron or a mixed valence are.", "That is with the moments along c, and is only an estimate, since a magnet's band edges may be other states in the two methods.", "The remaining notes are on the crystal's structure and ground state.", "r²SCAN+U+rVV10 can choose the wrong magnetic order, or give one to a crystal that really has none."], "structure": {"cell": {"a": 3.959, "b": 6.2, "c": 8.161, "alpha": 110.97, "beta": 90.32, "gamma": 102.14}, "sites": [["Tl", "1a", 0, 0, 0], ["Mn", "1f", 0.5, 0, 0.5], ["Br", "2i", 0.1449, 0.2437, 0.4269], ["Br", "2i", 0.3988, 0.7151, 0.1904]], "relaxed_in": "r²SCAN+U+rVV10 (U = 1.7 eV on Mn)", "starting_structure": "a calculated one from the Alexandria database"}, "values": {"band_gap_eV": 0.92, "gap_type": "indirect", "least_direct_gap_eV": 1.06, "band_gap_with_spin_orbit_eV": 0.86, "sizes_of_the_largest_moments_within_atomic_spheres_μB": {"Mn": 3.98}}, "ground_state": {"method": "r²SCAN+U+rVV10", "program": "dft", "energy_above_hull_meV_per_atom": 120, "band_gap_eV": 0.29, "band_gap_with_spin_orbit_eV": 0.23, "magnetic_order": "antiferromagnetic"}, "notes_on_the_results": {"notes": ["The gap with spin–orbit coupling is HSE06's, less the 0.06 eV that the coupling takes from the gap in r²SCAN+U+rVV10 on this structure.", "The coupling changes the ground state's gap by at most a third, and on average narrows its direct gaps by under a third of the least one, so the bands are taken not to be inverted by it."]}, "run_times": {"this_property": ["HSE06 single point with band energies, 3 runs (12 atoms, 24 k-points, spin-polarised): from 44 s (bands at 5 k-points) to 51 s (bands at 7 k-points) on 16 vCPUs (Intel Xeon), summing to 2.4 min.", "PBEsol+U single point, 2 runs (12 atoms, 12 k-points, spin-polarised): 9 to 10 s each on 4 vCPUs (Intel Xeon).", "PBEsol+U search for the lowest filling of the orbitals (12 atoms, 12 k-points, spin-polarised, light settings): 8 s on 4 vCPUs (Intel Xeon).", "Together these used 39 vCPU-minutes."]}}